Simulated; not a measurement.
{"formula": "Sc5MoN6", "space_group": "C2/m", "property": "plasma frequency and Fermi velocity", "method": {"name": "r²SCAN", "program": "The DFT code and BoltzTraP2 26.3.1", "known_error": "In our tests on 28 metals, its plasma frequencies missed the measured ones by 13% in the median and were mostly too high, most of all in the magnets Fe and FeSn, at 1.7 and 2.6 times the measured."}, "notes": ["BoltzTraP2 interpolated the bands from 1225 irreducible k-points. The sums over the Fermi surface are at 300 K, without spin–orbit coupling, averaged over magnetic domains. The plasma frequency is Drude's, unscreened. All electrons are taken to have one mean free path λ, which isn't calculated. Correlations that make electrons heavier are left out.", "These are the figures of the magnetic order that is given, and can change much with that order.", "The remaining notes are on the crystal's structure and ground state.", "r²SCAN can give a metal moments that are too large, or that the real one lacks, and can choose the wrong order."], "structure": {"cell": {"a": 5.456, "b": 9.459, "c": 5.466, "beta": 109.53}, "sites": [["Sc", "2a", 0, 0, 0], ["Sc", "4g", 0, 0.3332, 0], ["Sc", "4h", 0, 0.1668, 0.5], ["Mo", "2d", 0, 0.5, 0.5], ["N", "4i", 0.2523, 0, 0.7502], ["N", "8j", 0.2478, 0.3344, 0.7474]], "relaxed_in": "r²SCAN", "starting_structure": "a calculated one from the Alexandria database"}, "values": {"plasma_frequency_eV": 1.18, "rms_fermi_velocity_1e5_m_per_s": 2.07, "resistivity_times_mean_free_path_1e-16_ohm_m2": 103, "lowest_plasma_frequency_eV": 0.97, "highest_plasma_frequency_eV": 1.47, "resistivity_times_mean_free_path_along_best_axis_1e-16_ohm_m2": 73.8, "resistivity_times_mean_free_path_along_worst_axis_1e-16_ohm_m2": 140}, "ground_state": {"method": "r²SCAN", "program": "dft", "energy_above_hull_meV_per_atom": 9, "magnetic_order": "antiferromagnetic"}, "notes_on_the_results": {"notes": ["The plasma frequency is 1.47 eV along [10−1], 1.05 along [101] and 0.97 along b, with a root mean square of 1.18. On their own k-mesh, these sums have 0.14 states per eV and atom at the Fermi level.", "The resistivity times λ is 73.8 × 10⁻¹⁶ Ω m² at 13° from [10−1], 117 at 13° from [101] and 140 along b, with a harmonic mean of 103."]}, "run_times": {"this_property": ["r²SCAN single point with band energies, 7 runs (24 atoms, 384 k-points, spin-polarised): from 96 s (bands at 162 k-points) to 2.8 min (bands at 320 k-points) on 16 vCPUs, summing to 16 min.", "BoltzTraP2, band interpolation and Boltzmann transport, 3 runs (24 atoms): from 2 s (10 bands, 162 irreducible k-points) to 6 s (12 bands, 1,225 irreducible k-points) on 4 vCPUs (AMD EPYC), summing to 11 s.", "Together these used 4.1 vCPU-hours."]}}